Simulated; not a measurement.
{"formula": "Ba2InGa", "space_group": "P4/mmm", "property": "Bader charges", "method": {"name": "r²SCAN, with Bader's analysis of the density", "program": "our DFT code", "known_error": "In our tests on over 100 crystals, our DFT code's and VASP's mean charges of an element differed by 0.01 e in the median, and by about 0.3 e at most, in perchlorates, where our DFT code's match a calculation with all the electrons."}, "notes": ["A Bader charge is not an oxidation state: in a salt it's usually smaller, and in an alloy it also counts how the atoms share the space.", "Our own script averages the atoms' charges, and gives any maximum of the density on a bond between two like atoms of a non-metal or metalloid to those atoms.", "Electrons between the atoms, as in an electride, count as an atom's unless the density has a maximum there.", "The remaining notes are on the crystal's structure and ground state.", "r²SCAN can give a metal moments that are too large, or that the real one lacks, and can choose the wrong order."], "structure": {"cell": {"a": 4.192, "c": 8.416}, "sites": [["Ba", "2g", 0, 0, 0.2612], ["In", "1c", 0.5, 0.5, 0], ["Ga", "1d", 0.5, 0.5, 0.5]], "relaxed_in": "r²SCAN", "starting_structure": "a calculated one from the Alexandria database"}, "values": {"mean_charges_e": {"Ba": 1.13, "In": -1.09, "Ga": -1.17}, "mean_basin_volumes_Å3": {"Ba": 30.9, "In": 45.6, "Ga": 40.5}}, "ground_state": {"method": "r²SCAN", "program": "our DFT code", "energy_above_hull_meV_per_atom": 89, "magnetic_order": "antiferromagnetic"}, "run_times": {"this_property": ["Our DFT code, r²SCAN single point with Bader charges (8 atoms, 294 k-points, spin-polarised): 2.7 min on 4 vCPUs (Intel Xeon)."]}}